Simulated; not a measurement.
{"formula": "Sc12Ni6Au", "space_group": "Im-3", "property": "plasma frequency and Fermi velocity", "method": {"name": "r²SCAN", "program": "The DFT code and BoltzTraP2 26.3.1", "known_error": "In our tests on 28 metals, its plasma frequencies missed the measured ones by 13% in the median and were mostly too high, most of all in the magnets Fe and FeSn, at 1.7 and 2.6 times the measured."}, "notes": ["BoltzTraP2 interpolated the bands from 98 irreducible k-points. The sums over the Fermi surface are at 300 K, without spin–orbit coupling. The plasma frequency is Drude's, unscreened. All electrons are taken to have one mean free path λ, which isn't calculated. Correlations that make electrons heavier are left out.", "These are the figures of the magnetic order that is given, and can change much with that order."], "caution": "The crystal's structure or ground state is in some doubt; see the notes after the results.", "structure": {"cell": {"a": 8.932}, "sites": [["Sc", "24g", 0, 0.186, 0.2943], ["Ni", "12e", 0.1307, 0, 0.5], ["Au", "2a", 0, 0, 0]], "relaxed_in": "r²SCAN", "starting_structure": "a calculated one from the Alexandria database"}, "values": {"plasma_frequency_eV": 1.49, "rms_fermi_velocity_1e5_m_per_s": 1.36, "resistivity_times_mean_free_path_1e-16_ohm_m2": 33.3, "spin_polarisation_of_current_percent": -45}, "ground_state": {"method": "r²SCAN", "program": "dft", "energy_above_hull_meV_per_atom": 38, "magnetic_order": "ferromagnetic", "kind_of_order_is_decided_in_this_method": false}, "notes_on_the_results": {"notes": ["The mean plasma frequency is 0.78 eV for the majority spin and 1.27 eV for the minority spin, which add in squares. In these sums the two spins have 0.26 and 0.60 states per eV and atom, with root-mean-square velocities of 1.30 and 1.38 × 10⁵ m/s. With one relaxation time, the current's spin polarisation is 45%, in favour of the minority spin.", "The remaining notes are on the crystal's structure and ground state.", "The magnetic order is undecided, since a rougher run with opposed spins, which are slight within the atomic spheres, ended near or below parallel spins and wasn't followed up. DFT often gives a metal weak moments that the real one lacks, so this one's may not be real."]}, "run_times": {"this_property": ["r²SCAN single point with band energies, 5 runs (19 atoms, 256 k-points, spin-polarised): from 30 s (bands at 18 k-points) to 3.7 min (bands at 320 k-points) on 16 vCPUs, summing to 7.3 min.", "BoltzTraP2, band interpolation and Boltzmann transport, 3 runs (19 atoms): from 6 s (24 bands, 18 irreducible k-points) to 9 s (24 bands, 98 irreducible k-points) on 4 vCPUs (AMD EPYC), summing to 21 s.", "Together these used 2.0 vCPU-hours."]}}